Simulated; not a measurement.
{"formula": "CaTiSb(PO4)3", "space_group": "R3c", "property": "relaxed structure and formation energy", "method": {"name": "r²SCAN", "program": "dft", "known_error": "On oxides and halides in our tests, it missed measured formation enthalpies by 0.07 eV per atom and volumes by 1% on average. Its competing phases and elements may have used any of our builds. Put on one zero, their energies agreed within 0.13 meV per atom in nine of ten, but about one magnetic run in fifty ended in another state."}, "notes": ["The values with spin–orbit coupling rest on a further run, with no atom moved. All the others leave it out.", "The hull is built from a list of measured and predicted phases of these elements, in the same method. Most of those were relaxed by a learned potential and then loosely by DFT, which in a few left the potential's cell as it was.", "In our tests the cohesive energies of 22 transition metals missed by 0.4 eV per atom on average, and a compound carries its elements' errors in proportion.", "A label such as O1 counts that element's sites, in the structure's order.", "Our list of phases has no other structure of this formula, so none was compared.", "The relaxed crystal is itself among the listed phases, one from the Materials Project.", "The gap in r²SCAN is typically 20 to 30% too narrow, by our tests."], "caution": "Some of these results are doubtful; see the notes after them.", "values": {"formation_energy_eV_per_atom": -2.563, "energy_above_hull_meV_per_atom": 65, "cohesive_energy_eV_per_atom": 5.54, "band_gap_eV": 2.58, "gap_is_direct": false, "least_direct_gap_eV": 2.6, "density_g_per_cm3": 3.35, "volume_Å3_per_atom": 13.62, "magnetic_order": "none", "formation_energy_with_spin_orbit_eV_per_atom": -2.56, "band_gap_with_spin_orbit_eV": 2.57, "least_direct_gap_with_spin_orbit_eV": 2.59, "dimensions_of_bonding": 3, "is_polar": true, "nearest_neighbours_Å": {"P–O": 1.51, "Ti–O": 1.89, "Sb–O": 1.97, "Ca–O": 2.39}, "neighbours": {"Ca": "6 O (3 at 2.39 and 3 at 2.42 Å) [CaO₆ octahedron, angles 66 to 100°]", "Ti": "6 O (3 at 1.89 and 3 at 2.08 Å) [TiO₆ octahedron, angles 77 to 95°]", "Sb": "6 O (3 at 1.97 and 3 at 2.75 Å) [SbO₃ trigonal pyramid]", "P": "4 O at 1.51 to 1.56 Å", "O1": "1 P at 1.51 Å, 1 Ca at 2.42 Å and 1 Sb at 2.75 Å", "O2": "1 P at 1.56 Å and 1 Ti at 1.89 Å (P–O–Ti 153°)", "O3": "1 P at 1.55 Å and 1 Sb at 1.97 Å (P–O–Sb 136°)", "O4": "1 P at 1.54 Å, 1 Ti at 2.08 Å (P–O–Ti 131°) and 1 Ca at 2.39 Å"}, "shortest_distances_of_other_pairs_Å": {"Ca–Sb": 3.09, "Ca–Ti": 3.29}, "lowest_mixture_of_other_formulas": [{"formula": "CaTi4(PO4)6", "space_group": "R-3", "share_of_atoms": 0.486, "formation_energy_eV_per_atom": -2.848, "structure_is_from": "the Materials Project"}, {"formula": "SbPO4", "space_group": "P2_1/m", "share_of_atoms": 0.25, "formation_energy_eV_per_atom": -2.025, "structure_is_from": "the Materials Project"}, {"formula": "Ca2P2O7", "space_group": "P4_1", "share_of_atoms": 0.229, "formation_energy_eV_per_atom": -3.003}, {"formula": "Sb2O3", "space_group": "Fd-3m", "share_of_atoms": 0.035, "formation_energy_eV_per_atom": -1.406, "structure_is_from": "the Materials Project"}], "energy_above_that_mixture_meV_per_atom": 65}, "structure": {"cell": {"a": 8.822, "c": 21.827}, "sites": [["Ca", "6a", 0, 0, -0.0032], ["Ti", "6a", 0, 0, 0.1477], ["Sb", "6a", 0, 0, 0.3552], ["P", "18b", 0.0366, 0.2895, 0.2546], ["O", "18b", 0.0608, 0.2578, 0.939], ["O", "18b", 0.031, 0.1954, 0.1933], ["O", "18b", 0.1046, 0.2113, 0.3035], ["O", "18b", 0.1837, 0.0316, 0.582]], "relaxed_in": "r²SCAN", "before_relaxation": {"source": "a calculated one from the Materials Project", "space_group": "R3c", "cell": {"a": 9.006, "c": 22.132}, "sites": [["Ca", "6a", 0, 0, 0], ["Ti", "6a", 0, 0, 0.1536], ["Sb", "6a", 0, 0, 0.3519], ["P", "18b", 0.0175, 0.3072, 0.2527], ["O", "18b", 0.0036, 0.1959, 0.9208], ["O", "18b", 0.0161, 0.1913, 0.1978], ["O", "18b", 0.0175, 0.223, 0.3122], ["O", "18b", 0.1824, 0.034, 0.582]]}}, "notes_on_the_results": {"notes": ["DFT reaches this structure both by itself and after a learned potential has taken the relaxation's first steps. No distortion of lower symmetry was looked for, except any that an order of spins or orbitals brings, so the crystal may be unstable against one.", "The crystal's relaxation moved far from the starting structure.", "Through its 6 O, Ca shares faces with 1 Ti and 1 Sb, and corners with 6 P. Through its 6 O, Ti shares a face with 1 Ca, and corners with 6 P. Through its 6 O, Sb shares a face with 1 Ca, and corners with 6 P. Through its 4 O, P shares corners with 2 Ca, 2 Ti and 2 Sb.", "The formation energy is relative to fcc Ca, ω-Ti (lower in r²SCAN than its usual form), rhombohedral Sb, black P (measured enthalpies usually start from red P or else from white P, which lies higher) and O₂ molecules.", "No moments survive from a start with parallel spins.", "The band gap is indirect, from the zone-boundary point k = (0, 0.5, 1) to Γ. The least direct gap lies at the zone-boundary point k = (0, 0.5, 1). Here k is in the reciprocal axes of the conventional cell."]}, "run_times": {"relaxation_and_ground_state": ["The learned potential PET-MAD, first guess at the structure, which DFT may not use (36 atoms): 18 s on 4 vCPUs (Intel Xeon).", "r²SCAN single point, 3 runs (36 atoms): from 18 s (16 k-points) to 45 s (3×3×3 k-mesh, spin-polarised) on 4 vCPUs (Intel Xeon), summing to 95 s.", "r²SCAN single point (36 atoms, 108 k-points): 13 s on 16 vCPUs (Intel Xeon).", "r²SCAN relaxation, 2 runs (36 atoms): 19 s (3×3×3 k-mesh, 7 steps) and 21 s (16 k-points, 12 steps) on 16 vCPUs (Intel Xeon).", "r²SCAN single point with band energies, 2 runs (36 atoms, 3×3×3 k-mesh): 30 s (bands at 36 k-points) and 30 s (bands at 31 k-points) on 16 vCPUs (Intel Xeon).", "r²SCAN+SOC single point with band energies (36 atoms, 16 k-points, bands at 10 k-points): 23 s on 16 vCPUs (AMD EPYC).", "Together these used 44 vCPU-minutes."]}}